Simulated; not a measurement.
{"formula": "MgIn2Ga6", "space_group": "P6/mmm", "property": "Bader charges", "method": {"name": "r²SCAN, with Bader's analysis of the density", "program": "our DFT code", "known_error": "In our tests on over 100 crystals, our DFT code's and VASP's mean charges of an element differed by 0.01 e in the median, and by about 0.3 e at most, in perchlorates, where our DFT code's match a calculation with all the electrons."}, "notes": ["A Bader charge is not an oxidation state: in a salt it's usually smaller, and in an alloy it also counts how the atoms share the space.", "Our own script averages the atoms' charges, and gives any maximum of the density on a bond between two like atoms of a non-metal or metalloid to those atoms.", "Electrons between the atoms, as in an electride, count as an atom's unless the density has a maximum there."], "structure": {"cell": {"a": 8.57, "c": 2.907}, "sites": [["Mg", "1a", 0, 0, 0], ["In", "2d", "1/3", "2/3", 0.5], ["Ga", "6k", 0.3171, 0, 0.5]], "relaxed_in": "r²SCAN", "starting_structure": "a calculated one from the Alexandria database"}, "values": {"mean_charges_e": {"Mg": 1.49, "In": 0.12, "Ga": -0.28}, "mean_basin_volumes_Å3": {"Mg": 7.1, "In": 23.0, "Ga": 21.9}, "electrons_outside_the_atoms_per_formula_unit": 0.05}, "ground_state": {"method": "r²SCAN", "program": "our DFT code", "energy_above_hull_meV_per_atom": 136, "magnetic_order": "none"}, "notes_on_the_results": {"notes": ["The density has maxima away from the nuclei, whose 0.05 electrons per formula unit belong to no atom."]}, "run_times": {"this_property": ["Our DFT code, r²SCAN single point with Bader charges (9 atoms, 612 k-points): 38 s on 4 vCPUs (Intel Xeon)."]}}